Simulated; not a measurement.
{"formula": "Sn(OH)Br", "space_group": "C2/m", "property": "Bader charges", "method": {"name": "r²SCAN+rVV10, with Bader's analysis of the density", "program": "our DFT code", "known_error": "In our tests on over 100 crystals, our DFT code's and VASP's mean charges of an element differed by 0.01 e in the median, and by about 0.3 e at most, in perchlorates, where our DFT code's match a calculation with all the electrons."}, "notes": ["A Bader charge is not an oxidation state: in a salt it's usually smaller, and in an alloy it also counts how the atoms share the space.", "Our own script averages the atoms' charges, and gives any maximum of the density on a bond between two like atoms of a non-metal or metalloid to those atoms.", "The values leave out spin–orbit coupling.", "The remaining notes are on the crystal's structure and ground state.", "The gap in r²SCAN+rVV10 is typically 20 to 30% too narrow, by our tests."], "values": {"mean_charges_e": {"Sn": 1.37, "O": -1.29, "H": 0.59, "Br": -0.68}, "mean_basin_volumes_Å3": {"Sn": 22.0, "O": 14.1, "H": 2.6, "Br": 34.8}}, "structure": {"cell": {"a": 11.318, "b": 3.935, "c": 7.687, "beta": 120.89}, "sites": [["Sn", "4i", 0.1555, 0, 0.259], ["O", "4i", 0.2089, 0, 0.5778], ["H", "4i", 0.1323, 0, 0.6012], ["Br", "4i", 0.4395, 0, 0.216]], "relaxed_in": "r²SCAN+rVV10", "starting_structure": "a calculated one, made by putting other elements into a structure from the Materials Project or the Crystallography Open Database and relaxing it with the learned potential PET-OMat"}, "ground_state": {"method": "r²SCAN+rVV10", "program": "our DFT code", "energy_above_hull_meV_per_atom": 6, "magnetic_order": "none"}, "run_times": {"this_property": ["Our DFT code, r²SCAN+rVV10 single point with Bader charges (8 atoms, 240 k-points): 28 s on 4 vCPUs (Intel Xeon)."]}}